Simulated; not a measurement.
{"formula": "La3Co2Sn7", "space_group": "Cmmm", "property": "relaxed structure and formation energy", "method": {"name": "r²SCAN", "program": "dft", "known_error": "On magnetic metals in our tests, it missed measured formation enthalpies by 0.08 eV per atom and volumes by 2% on average. Its competing phases and elements may have used one too. Put on one zero, their energies agreed within 0.13 meV per atom in nine of ten, but about one magnetic run in fifty ended in another state."}, "notes": ["A learned potential took the relaxation's first steps, and DFT finished it. No distortion of lower symmetry was looked for, except any that an order of spins or orbitals brings, so the crystal may be unstable against one.", "The values with spin–orbit coupling rest on a further run, with no atom moved and the spins started along c. All the others leave it out.", "The hull is built from a list of measured and predicted phases of these elements, in the same method. Most of those were relaxed by a learned potential and then loosely by DFT, which in a few left the potential's cell as it was.", "In our tests the cohesive energies of 22 transition metals missed by 0.4 eV per atom on average, and a compound carries its elements' errors in proportion.", "The states at the Fermi level are averaged over about 0.1 eV.", "A label such as La1 counts that element's sites, in the structure's order.", "The formation energy is relative to double hcp La, ferromagnetic fcc Co (lower in r²SCAN than its usual form) and grey Sn.", "Our list of phases has no other structure of this formula, so none was compared.", "r²SCAN puts the magnetic metals Cr, Fe and Co too low in energy beside many of their compounds, so one that has been made can seem unstable, most of all where that element is among its competing phases. In our tests, the formation energies of CoSb, Co₂P, Zr₂Co, HfCo₂, FeGe, FeSi and Cr₃Si lay about 0.1 to 0.2 eV per atom above measured ones, but those of Pt's alloys with Cr or Fe (CrPt₃, FePt, FePt₃ and Fe₃Pt) lay about as far below. r²SCAN puts grey tin, the reference for Sn, about 0.1 eV per atom too far below white tin, the metal (against the real difference in Mehl et al., arXiv:2010.07168). So a metal's formation energy can be about 0.1 eV too high for each Sn atom, as our fit to measured intermetallics also finds, with a wide scatter. That changes its energy above the hull only where elemental Sn is a competing phase."], "caution": "Some of these results are doubtful; see the notes after them.", "values": {"formation_energy_eV_per_atom": -0.551, "energy_above_hull_meV_per_atom": 4, "cohesive_energy_eV_per_atom": 4.22, "band_gap_eV": 0.0, "states_at_fermi_level_per_eV_per_atom": 0.6, "unenhanced_sommerfeld_coefficient_mJ_per_K2_per_mol_of_atoms": 1.42, "density_g_per_cm3": 7.64, "volume_Å3_per_atom": 24.73, "magnetic_order": "ferromagnetic", "kind_of_order_is_decided_in_this_method": true, "net_moment_μB_per_formula_unit": 1.4, "formation_energy_with_spin_orbit_eV_per_atom": -0.552, "band_gap_with_spin_orbit_eV": 0.0, "states_at_fermi_level_with_spin_orbit_per_eV_per_atom": 0.59, "dimensions_of_bonding": 3, "is_polar": false, "nearest_neighbours_Å": {"Co–Sn": 2.5, "La–Sn": 3.27}, "neighbours": {"La1": "12 Sn (4 at 3.27, 4 at 3.41 and 4 at 3.42 Å) and 2 Co at 3.52 Å", "La2": "10 Sn at 3.40 to 3.57 Å and 4 Co at 3.64 Å", "Co": "5 Sn (1 at 2.50, 2 at 2.52 and 2 at 2.53 Å) and 5 La (1 at 3.52 and 4 at 3.64 Å)", "Sn1": "4 La at 3.27 Å and 8 Sn (4 at 3.41 and 4 at 3.42 Å) [cuboctahedron]", "Sn2": "1 Co at 2.50 Å, 2 Sn at 2.93 Å and 6 La (4 at 3.40 and 2 at 3.57 Å)", "Sn3 and Sn4": "2 Co at 2.52 to 2.53 Å (133° apart), 6 Sn at 3.27 to 3.42 Å and 4 La at 3.41 to 3.49 Å"}, "lowest_mixture_of_other_formulas": [{"formula": "La3Sn7", "space_group": "Cmmm", "share_of_atoms": 0.833, "formation_energy_eV_per_atom": -0.666, "structure_is_from": "the Materials Project"}, {"formula": "Co", "share_of_atoms": 0.167}], "energy_above_that_mixture_meV_per_atom": 4}, "measured": ["Measured at an unlisted temperature: a = 4.590 Å, b = 27.600 Å and c = 4.600 Å (Dörrscheidt and Schäfer, Journal of the Less-Common Metals 70, P1, 1980; COD 1524263). The relaxed volume is 1.8% larger. In the measured cell, the relaxed fractional coordinates put every atom within 0.04 Å of its measured place.", "Measured: volume 24.28 Å³/atom (diffraction)."], "structure": {"cell": {"a": 4.62, "b": 27.691, "c": 4.639}, "sites": [["La", "2a", 0, 0, 0], ["La", "4j", 0, 0.3152, 0.5], ["Co", "4i", 0, 0.1271, 0], ["Sn", "2c", 0.5, 0, 0.5], ["Sn", "4i", 0, 0.2174, 0], ["Sn", "4i", 0, 0.4094, 0], ["Sn", "4j", 0, 0.0907, 0.5]], "relaxed_in": "r²SCAN", "before_relaxation": {"source": "a measured one from the Crystallography Open Database", "space_group": "Cmmm", "cell": {"a": 4.59, "b": 27.6, "c": 4.6}, "sites": [["La", "2a", 0, 0, 0], ["La", "4j", 0, 0.3155, 0.5], ["Co", "4i", 0, 0.1283, 0], ["Sn", "2c", 0.5, 0, 0.5], ["Sn", "4i", 0, 0.2178, 0], ["Sn", "4i", 0, 0.4093, 0], ["Sn", "4j", 0, 0.0905, 0.5]]}}, "notes_on_the_results": {"notes": ["The relaxed crystal is itself among the listed phases, one from the Materials Project, and the Materials Project or the COD lists a sample in its space group.", "DFT often gives a metal weak moments that the real one lacks, so this one's may not be real."]}, "run_times": {"relaxation_and_ground_state": ["r²SCAN single point, 2 runs (12 atoms): 13 s (30 k-points, spin-polarised) and 21 s (243 k-points, light settings) on 4 vCPUs (AMD EPYC).", "r²SCAN single point, 21 runs: from 11 s (12 atoms, 270 k-points, spin-polarised, light settings) to 60 s (24 atoms, 240 k-points, spin-polarised) on 16 vCPUs (AMD EPYC), summing to 10 min.", "r²SCAN relaxation, 6 runs: from 8 s (12 atoms, 120 k-points, 4 steps) to 68 s (12 atoms, 432 k-points, spin-polarised, 5 steps) on 16 vCPUs (AMD EPYC), summing to 3.7 min.", "r²SCAN single point (12 atoms, 243 k-points, spin-polarised, light settings): 53 s on 16 vCPUs (AMD EPYC).", "r²SCAN single point (24 atoms, 180 k-points, spin-polarised): 17 min on 32 vCPUs (Intel Xeon).", "r²SCAN relaxation (24 atoms, 72 k-points, spin-polarised, 4 steps): 5.7 min on 32 vCPUs (AMD EPYC).", "r²SCAN single point with band energies (12 atoms, 480 k-points, bands at 166 k-points, spin-polarised): 60 s on 16 vCPUs (AMD EPYC).", "r²SCAN single point with density of states (12 atoms, 100 k-points, 800-point k-mesh for the density of states, spin-polarised): 23 s on 16 vCPUs (AMD EPYC).", "r²SCAN+SOC single point with density of states (12 atoms, 100 k-points, 800-point k-mesh for the density of states): 4.9 min on 16 vCPUs (AMD EPYC).", "Together these used 18 vCPU-hours."]}}